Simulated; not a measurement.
{"formula": "C2H12F6N2O6P2U2", "space_group": "P-1", "property": "refractive index and optical absorption", "method": {"name": "r²SCAN+rVV10 by independent particles, moved to HSE06's gap, without excitons, local fields, phonons or spin–orbit coupling", "program": "dft", "known_error": "We have no test on magnets, and in our tests on 54 other crystals with direct gaps over 1.2 eV, it missed the refractive index measured below the gap by 3% on average."}, "notes": ["Spin–orbit coupling, which is left out, splits a partly filled f shell, and may change the gap and this spectrum markedly.", "The onsets share the error of HSE06's gap. We have no test on such magnets, and in our tests on four magnetic dioxides of actinides HSE06 missed the measured gap by 0.3 eV on average.", "Coordinates of k are in the reciprocal axes of the conventional cell.", "The remaining notes are on the crystal's structure and ground state.", "A partly filled 5f shell has several states in r²SCAN, and a calculation can end in one that is up to 0.1 eV per atom above the lowest, with another gap and another ranking of the magnetic orders.", "The ground state's moments on uranium are the spins alone, without the orbital moments that spin–orbit coupling brings. The real moments on uranium, and their order, may be quite different, or they may vanish.", "r²SCAN puts the filled 5f levels of uranium too high and the empty ones too low, so the real gap may be much wider than r²SCAN's.", "With spin–orbit coupling a gap in r²SCAN+rVV10 is usually too narrow, so it needn't be nearer the real one than the gap without.", "r²SCAN+rVV10 can choose the wrong magnetic order, or give one to a crystal that really has none."], "caution": "The crystal's structure or ground state is in some doubt; see the notes after the results.", "values": {"refractive_index_at_long_wavelengths": 1.62, "electronic_permittivity": 2.62, "refractive_index_at_589_nm": 1.63, "refractive_index_at_589_nm_by_polarisation": {"at 43° from c": 1.6, "at 37° from b": 1.63, "at 48° from c": 1.66}, "birefringence_at_long_wavelengths": 0.059, "birefringence_at_589_nm": 0.063, "abbe_number": 55, "onset_of_direct_absorption_at_1_per_μm_eV": 3.44, "onset_above_band_gap_eV": 0.06, "onset_of_direct_absorption_at_10_per_μm_eV": 6.65, "direct_absorption_at_589_nm_per_μm": 0, "efficiency_of_an_ideal_solar_cell_0.5_μm_thick_by_direct_absorption_percent": 1.2}, "structure": {"cell": {"a": 6.305, "b": 7.205, "c": 7.768, "alpha": 90.41, "beta": 106.42, "gamma": 110.98}, "sites": [["N", "2i", 0.0955, 0.4336, 0.3087], ["H", "2i", -0.05, 0.2752, 0.4973], ["H", "2i", 0.0135, 0.3168, 0.2067], ["H", "2i", 0.1192, 0.5663, 0.2529], ["H", "2i", 0.2323, 0.6141, 0.6502], ["H", "2i", 0.2639, 0.4394, 0.3755], ["H", "2i", 0.3766, 0.1069, 0.4382], ["U", "2i", 0.4126, 0.2249, 0.8939], ["C", "2i", 0.0522, 0.5921, 0.5683], ["P", "2i", 0.2315, 0.0023, 0.2676], ["O", "2i", 0.0232, 0.0787, 0.7214], ["O", "2i", 0.2634, 0.156, 0.1329], ["O", "2i", 0.3115, 0.8321, 0.2356], ["F", "2i", 0.2805, 0.4904, 0.9556], ["F", "2i", 0.3128, 0.879, 0.8835], ["F", "2i", 0.4185, 0.3893, 0.6597]], "relaxed_in": "r²SCAN+rVV10", "starting_structure": "a measured one from the Crystallography Open Database"}, "ground_state": {"method": "r²SCAN+rVV10", "program": "dft", "energy_above_hull_meV_per_atom": 40, "magnetic_order": "ferromagnetic", "kind_of_order_is_decided_in_this_method": false}, "notes_on_the_results": {"notes": ["Every transition is moved up by 2.40 eV, which makes the least direct gap 3.38 eV, as in HSE06. That is also its band gap.", "The transition across r²SCAN+rVV10's least direct gap, at the zone-boundary point k = (0.5, 0, −0.5), is forbidden or nearly so: its Kane energy 2|p|²/m is under 0.01 eV. No transition at that point up to 3.0 eV higher has a mean Kane energy of 1 eV.", "Some polarisation reaches 1 per μm at 3.42 eV, and each has done so by 6.30 eV. But they don't all reach it at once until 6.56 eV.", "Up to 10 eV, the mean ε₂, smoothed, has peaks of 1.1 at 7.7 eV and 0.99 at 9.2 eV.", "The shift exceeds the gap that it corrects, so the strength of the absorption near the edge is uncertain. Where that absorption is strong, the index is uncertain too, even at long wavelengths. In a magnet one shift for all transitions is crude, and those within an ion's own shell, which colour many such crystals, are missing. Local fields would lower the index and the absorption most for light polarised perpendicular to its layers. In our tests on four layered semiconductors, that index less the one within the layers was 0.2 to 0.6 too high, so a large birefringence may be half the real one, and a small one many times too small or of the wrong sign. With uranium, spin–orbit coupling could lower the edge by anything from almost nothing to about 1.2 eV, depending on which states form it. If p, d or f levels of uranium form a band edge, spin–orbit coupling mixes them, which can brighten a weak or forbidden transition, though not one that parity forbids, and can shrink the spread between polarisations. r²SCAN+rVV10 misplaces the f levels of uranium, so the transitions from or to them are unreliable.", "The remaining notes are on the crystal's structure and ground state.", "The magnetic order is undecided, since the lowest states are too close to rank with confidence.", "The gap depends on the order: in r²SCAN+rVV10 and on the same k-points, another state, with opposed spins and no net moment, has a gap that is 0.05 eV wider."]}, "run_times": {"this_property": ["HSE06 single point with band energies, 2 runs (32 atoms, 24 k-points, bands at 4 k-points, spin-polarised): 9.6 to 12 min each on 16 vCPUs (AMD EPYC).", "PBEsol+U single point, 2 runs (32 atoms, 12 k-points, spin-polarised): 14 to 79 s each on 4 vCPUs (AMD EPYC).", "PBEsol+U search for the lowest filling of the orbitals (32 atoms, 12 k-points, spin-polarised, light settings): 83 s on 4 vCPUs (AMD EPYC).", "r²SCAN+rVV10 single point with independent-particle optics, 2 runs (32 atoms, 144 k-points, spin-polarised): 3.1 min (1 k-point for the optics, 63 empty bands) and 12 min (101 empty bands) on 16 vCPUs (AMD EPYC).", "Together these used 10 vCPU-hours."]}}